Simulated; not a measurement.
{"formula": "SbHSF10", "space_group": "P2_1/c", "property": "Bader charges", "method": {"name": "r²SCAN+rVV10, with Bader's analysis of the density", "program": "our DFT code", "known_error": "In our tests on over 100 crystals, our DFT code's and VASP's mean charges of an element differed by 0.01 e in the median, and by about 0.3 e at most, in perchlorates, where our DFT code's match a calculation with all the electrons."}, "notes": ["Sites are numbered by element in the order of the structure's list, and are given only where an element's atoms differ by 0.05 e or more.", "A Bader charge is not an oxidation state: in a salt it's usually smaller, and in an alloy it also counts how the atoms share the space.", "Our own script averages the atoms' charges, and gives any maximum of the density on a bond between two like atoms of a non-metal or metalloid to those atoms.", "The values leave out spin–orbit coupling.", "The remaining notes are on the crystal's structure and ground state.", "In a crystal of molecules, the gap in r²SCAN+rVV10 was typically 35 to 45% narrower than by G₀W₀ in our tests."], "values": {"mean_charges_e": {"Sb": 3.4, "H": 0.76, "S": 2.87, "F": -0.7}, "charges_of_unlike_sites_e": {"F1": -0.71, "F2": -0.7, "F3": -0.72, "F4": -0.71, "F5": -0.68, "F6": -0.75, "F7": -0.68, "F8": -0.7, "F9": -0.72, "F10": -0.68}, "mean_basin_volumes_Å3": {"Sb": 8.2, "H": 1.1, "S": 9.0, "F": 14.8}}, "structure": {"cell": {"a": 5.49, "b": 9.932, "c": 12.418, "beta": 99.91}, "sites": [["Sb", "4e", 0.1242, 0.2484, 0.4672], ["H", "4e", 0.2648, 0.6077, 0.3825], ["S", "4e", 0.4518, 0.5292, 0.7916], ["F", "4e", 0.0452, 0.1816, 0.8248], ["F", "4e", 0.0957, 0.6047, 0.0704], ["F", "4e", 0.1335, 0.6488, 0.4876], ["F", "4e", 0.2146, 0.1808, 0.6126], ["F", "4e", 0.2439, 0.0541, 0.2252], ["F", "4e", 0.2863, 0.6041, 0.3083], ["F", "4e", 0.2904, 0.6102, 0.8572], ["F", "4e", 0.348, 0.1093, 1.0054], ["F", "4e", 0.3866, 0.1423, 0.4275], ["F", "4e", 0.4665, 0.6355, 0.704]], "relaxed_in": "r²SCAN+rVV10", "starting_structure": "a measured one from the Crystallography Open Database"}, "ground_state": {"method": "r²SCAN+rVV10", "program": "our DFT code", "energy_above_hull_meV_per_atom": 0, "magnetic_order": "none"}, "notes_on_the_results": {"notes": ["The remaining notes are on the crystal's structure and ground state.", "Its volume ends 8% smaller than in the measured structure from which it began. The calculation leaves out thermal and zero-point expansion."]}, "run_times": {"this_property": ["Our DFT code, r²SCAN+rVV10 single point with Bader charges (52 atoms, 72 k-points): 45 s on 16 vCPUs (Intel Xeon)."]}}